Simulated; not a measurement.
{"formula": "Bi2O2S", "space_group": "I4/mmm", "property": "shifts of the vibrations at Γ with pressure", "method": {"name": "harmonic modes at Γ, from force constants by perturbation theory in r²SCAN, in cells with 2% less and more volume, with the shape and atoms relaxed", "program": "The DFT code, with our own scripts for the modes and their slopes", "known_error": "In our tests on 14 insulators without moments, half of 62 measured slopes, all under 10 cm⁻¹ per GPa, were met within 0.4, and nine in ten within 1.1."}, "notes": ["A Grüneisen parameter is −d ln ν/d ln V, and a slope is that times the frequency over the bulk modulus, both at zero pressure and 0 K.", "A line whose frequency is imaginary or zero is given no shift.", "Under 50 cm⁻¹ neither a Grüneisen parameter nor a slope counts as a value, since a small error in the forces can change them much.", "In our tests, two codes' Grüneisen parameters differed by up to 0.15 for lines above 170 cm⁻¹, and mostly by up to 0.4 for those from 90 to 150, and none under 90 was compared. For a line near 90 cm⁻¹ that pressure softens fast, they were −5.9 and −4.4.", "Polar modes are taken at their transverse frequencies.", "A negative frequency is an imaginary one.", "The vibrations are calculated without spin–orbit coupling, which can shift them with such heavy atoms.", "The remaining notes are on the crystal's structure and ground state.", "Without spin–orbit coupling, the gap in r²SCAN of a compound of Pb, Bi or Po can be far wider than the real one, as it is in PbTe and Bi₂Te₃.", "With spin–orbit coupling a gap in r²SCAN is usually too narrow, so it needn't be nearer the real one than the gap without."], "caution": "Some of these results are doubtful; see the notes after them.", "values": {"highest_mode_slope_cm-1_per_GPa": 5.9, "highest_mode_gruneisen_parameter": 1.17, "least_gruneisen_parameter_of_modes_from_50_cm-1": 0.75, "modes": [{"frequency_cm-1": -36, "symmetry": "Eu", "allowed_in": "infrared", "gruneisen_parameter": null, "slope_cm-1_per_GPa": null, "kinetic_energy_and_motion": "S 82%"}, {"frequency_cm-1": 48, "symmetry": "A2u", "allowed_in": "infrared", "gruneisen_parameter": null, "slope_cm-1_per_GPa": null, "kinetic_energy_and_motion": "S 81%"}, {"frequency_cm-1": 63, "symmetry": "Eg", "allowed_in": "Raman", "gruneisen_parameter": 2.0, "slope_cm-1_per_GPa": 1.4, "kinetic_energy_and_motion": "Bi 100%"}, {"frequency_cm-1": 174, "symmetry": "A1g", "allowed_in": "Raman", "gruneisen_parameter": 1.13, "slope_cm-1_per_GPa": 2.2, "kinetic_energy_and_motion": "Bi 100%"}, {"frequency_cm-1": 283, "symmetry": "Eu", "allowed_in": "infrared", "gruneisen_parameter": 1.62, "slope_cm-1_per_GPa": 5.0, "kinetic_energy_and_motion": "O 86%; stretches Bi–O"}, {"frequency_cm-1": 374, "symmetry": "B1g", "allowed_in": "Raman", "gruneisen_parameter": 0.97, "slope_cm-1_per_GPa": 4.0, "kinetic_energy_and_motion": "O 100%; stretches Bi–O"}, {"frequency_cm-1": 420, "symmetry": "A2u", "allowed_in": "infrared", "gruneisen_parameter": 0.75, "slope_cm-1_per_GPa": 3.5, "kinetic_energy_and_motion": "O 85%; stretches Bi–O"}, {"frequency_cm-1": 457, "symmetry": "Eg", "allowed_in": "Raman", "gruneisen_parameter": 1.17, "slope_cm-1_per_GPa": 5.9, "kinetic_energy_and_motion": "O 100%; stretches Bi–O"}], "bulk_modulus_GPa": 91, "percent_change_of_axes_for_1_percent_of_volume": {"a": 0.27, "c": 0.45}}, "structure": {"cell": {"a": 3.839, "c": 12.029}, "sites": [["Bi", "4e", 0, 0, 0.356], ["O", "4d", 0, 0.5, 0.25], ["S", "2a", 0, 0, 0]], "relaxed_in": "r²SCAN", "starting_structure": "a calculated one from the Alexandria database"}, "ground_state": {"method": "r²SCAN", "program": "dft", "energy_above_hull_meV_per_atom": 0, "magnetic_order": "none"}, "notes_on_the_results": {"notes": ["The lowest frequency is too near zero to tell whether the crystal would distort, since for such a vibration a real one under 39 cm⁻¹ can't be told from an imaginary one.", "Its harmonic spectrum, by frozen waves, has a mode of 36i cm⁻¹ at Γ, so the crystal may distort at 0 K, and all of this is for the undistorted structure."]}, "run_times": {"this_property": ["r²SCAN relaxation in a fixed cell, 5 runs (5 atoms, 400 k-points): from 4 s (1 step) to 11 s (3 steps) on 4 vCPUs (AMD EPYC), summing to 38 s.", "r²SCAN DFPT Γ-point phonons with their ground state, 3 runs (5 atoms, 147 k-points): 31 to 37 s each on 4 vCPUs (Intel Xeon), summing to 1.7 min.", "Together these used 9.5 vCPU-minutes."]}}